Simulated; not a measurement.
{"formula": "Bi3OSe3", "space_group": "P6_3/m", "property": "band gap", "method": {"name": "HSE06, without phonons or spin–orbit coupling, but for the values that name the coupling", "program": "dft", "known_error": "In our tests HSE06 closed several narrow gaps, of up to 0.3 eV, and an optical one of 0.75 eV. A zero can also be false where the real crystal has a lower symmetry."}, "notes": ["The calculation keeps the crystal's symmetry, so it could miss a gap that needs orbitals or charges to order, or atoms to pair."], "structure": {"cell": {"a": 8.606, "c": 6.105}, "sites": [["Bi", "6h", 0.0943, 0.3959, 0.25], ["O", "2c", "1/3", "2/3", 0.25], ["Se", "6h", 0.3743, 0.3045, 0.25]], "relaxed_in": "r²SCAN+rVV10", "starting_structure": "a calculated one from the Alexandria database"}, "values": {"band_gap_eV": 0.0, "band_gap_with_spin_orbit_eV": 0.0}, "ground_state": {"method": "r²SCAN+rVV10", "program": "dft", "energy_above_hull_meV_per_atom": 122, "band_gap_eV": 0.0, "band_gap_with_spin_orbit_eV": 0.0, "magnetic_order": "none"}, "notes_on_the_results": {"notes": ["When HSE06 is made self-consistent with spin–orbit coupling, there is still no gap.", "The remaining notes are on the crystal's structure and ground state.", "Spin–orbit coupling takes the ground state's density of states at the Fermi level from 0.21 to 0.28 per eV per atom."]}, "run_times": {"this_property": ["HSE06 single point with band energies (14 atoms, 80 k-points, bands at 6 k-points): 79 s on 16 vCPUs (AMD EPYC).", "r²SCAN+SOC single point with band energies (14 atoms, 96 k-points, with a search for the band edges over many further k-points): 27 s on 16 vCPUs (AMD EPYC).", "HSE06+SOC single point with band energies (14 atoms, 80 k-points, bands at 2 k-points): 13 min on 16 vCPUs (AMD EPYC).", "r²SCAN single point (14 atoms, 36 k-points): 10 s on 4 vCPUs (AMD EPYC).", "r²SCAN single point (14 atoms, 288 k-points): 13 s on 16 vCPUs (AMD EPYC).", "r²SCAN single point with band energies (14 atoms, 175 k-points, bands at 96 k-points): 22 s on 16 vCPUs (AMD EPYC).", "Together these used 4.1 vCPU-hours."]}}